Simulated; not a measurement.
{"material": "Hf0.5Zr0.5O2 with La on 12.5% of the cation sites and Nb on 12.5% of the cation sites, stress-free", "series": ["Hf0.5Zr0.5O2 with 4 X on cation sites and 4 Nb on cation sites, in a cell of 32 formula units, stress-free: the element X changes", "Hf0.5Zr0.5O2 with n La on cation sites and n Nb on cation sites, in a cell of 32 formula units, stress-free: the number n changes", "Fluorite oxides with 4 La on cation sites and 4 Nb on cation sites, in a cell of 32 formula units, stress-free: the host changes"], "method": "Plane-wave PAW DFT in our DFT code, with static nuclei, in a neutral periodic cell of 32 formula units, Hf12Zr12La4Nb4O64. Structures were searched with the learned potential PET-MAD, which also proposed the steps, and relaxed on r²SCAN+rVV10's forces at the k-point (¼, ¼, ¼). Values in r²SCAN, PBEsol and LDA are each relaxed again in that functional, on its own lattice, and HSE06's are single points on the r²SCAN+rVV10 structures. Energies, gaps and charges are taken on four k-points that include Γ, after a search for lower electronic states, which also tries spin in the main method, and in the others if the gap is narrow. A gap is between the last filled and the first empty level there, a defect's included. The smooth cutoff is centred at 570 eV, or 510 eV in HSE06. The cell's edges are free and its angles held. The polar phase's long axis is a, its polar and spacer layers alternate along b, and its polar axis is c. Space groups are those of the pure oxides. The starting state was tested for a plateau by relaxing its atoms further, towards 0.001 eV/Å, and then its cell if they moved, and any fall of over 0.5 meV per formula unit was kept. The reversed states and any minimum on a route weren't tested so. The cations are in one fixed quasi-random arrangement. Coordinations are Hoppe's effective ones, with their weighted bond lengths. The dopants' and vacancies' sites aren't searched again in the reversed state, so it can differ in energy. Uniform reversal is a climbing elastic band on which the rows of anions along c are held in step, as is the ions' net shift along a and b. The atoms are otherwise free. A barrier is its top over the starting state. That top wasn't tested for a second unstable direction, so a lower way may lie beside it. The polarisation is half the charge that a reversal moves along c, by Berry phases. Those phases, and the images' and the reversed state's energies, are at (¼, ¼, ¼). The steepest slope is the field along c at which the band's own path would run downhill throughout. Nothing is relaxed in a field, so it only estimates the intrinsic coercive field. Real films switch by nuclei and moving walls, at lower fields. The free path holds no atoms, and its barrier depends on the cell's size. It was searched with PET-MAD, on which its way between the saddles rests. The other methods have only the saddle that is highest in the main one.", "known_errors": ["The checks against measurements give mean differences, for r²SCAN+rVV10 unless another method is named. Our marks were set beforehand. A value's is in brackets, and changes between compositions or stresses have to be within 50% of their size, with 80% going the right way.", "The polarisation by the tetragonal route, against spontaneous ones inferred from Y-doped HfO2 films: 12% off on 3 values (mark 20%). This met our marks.", "That polarisation, against √3 times the remanent one of (111) HfO2 films with Ce, Y or Zr: 2.1 times as large on 5 values (mark 20%); the changes are 46% off; 2 of 2 go the right way. This missed our marks. A remanent value counts only the part of a film that is polar and switches.", "The steepest slope of a uniform reversal's energy against its polarisation, on the route where it's least, against the coercive fields along c of (111) HfO2 films with Ce, Y or Zr: 7.7 times as large on 5 values (mark 50%). This missed our marks. Films switch by nuclei and moving walls.", "Barriers have no measured values. Other dopants weren't checked, nor the effects of vacancies or strain.", "VASP's r²SCAN+rVV10 differs by 4% on 22 barriers (of 74 meV per formula unit on average).", "In undoped crystals, on 24 barriers (of 106 meV per formula unit on average), the differences from the RPA are 5% for r²SCAN+rVV10, 7% for r²SCAN, 5% for PBEsol, 9% for LDA and 12% for HSE06.", "The free path is searched twice, the second time harder, and the lower sound one is kept. ", "Our DFT code warns that the Berry phases' mesh is coarse, but 2×2×4 k-points changed 15 polarisations by 0.3% at most.", "Another quasi-random arrangement of the dopants changed 48 uniform barriers by 11% on average, and 37 meV per formula unit at most."], "doubts": ["Some of these results are doubtful; see the notes after them."], "starting_state": {"r²SCAN+rVV10": {"a_b_c_A": [5.306, 5.111, 5.133], "volume_per_cation_site_A3": 34.8, "by_element": {"La": {"coordination": 6.8, "bond_A": 2.375, "bader_charge_e": 2.14}, "Hf": {"coordination": 6.6, "bond_A": 2.136, "bader_charge_e": 2.73}, "Zr": {"coordination": 6.6, "bond_A": 2.149, "bader_charge_e": 2.69}, "Nb": {"coordination": 5.9, "bond_A": 2.017, "bader_charge_e": 2.86}, "O": {"coordination": 3.1, "bond_A": 2.132, "bader_charge_e": -1.33}}, "mean_anion_shifts_from_fluorite_A": {"tetragonal_along_a": 0.361, "polar_along_c": 0.272, "antipolar_along_c": 0.265}}, "gap_eV": {"r²SCAN+rVV10": 3.43, "HSE06": 4.53}}, "uniform_reversal": {"by the tetragonal structure": {"motion": "The threefold oxygens go back through their fluorite sites, and the same layers end polar.", "barrier_meV_per_formula_unit": {"r²SCAN+rVV10": 13.1, "PBEsol": 12.9, "HSE06": 8.6}, "HSE06_along_the_band": {"about": "The r²SCAN+rVV10 top is image 4, where the start is 0. HSE06 was run on each inner image whose r²SCAN+rVV10 energy over the start is positive and exceeds 80% of HSE06's at that top, and its highest counts as its top. Its own path wasn't relaxed.", "energy_by_image_meV_per_formula_unit": {"2": 0.2, "3": 2.7, "4": 4.7, "5": 4.3, "7": 5.9, "8": 8.6, "9": 4.7}}, "polarisation_uC_per_cm2": {"r²SCAN+rVV10": 48.8, "PBEsol": 48.8, "LDA": 50.5}, "steepest_slope_as_a_field_there_and_back_MV_per_cm": {"r²SCAN+rVV10": [4.0, 6.6], "PBEsol": [5.7, 8.7], "LDA": [6.5, 6.5]}, "reversed_state's_energy_meV_per_formula_unit": {"r²SCAN+rVV10": -11.4, "PBEsol": -9.8, "LDA": -10.2}, "r²SCAN+rVV10": {"band": "It began as a straight one by the undistorted tetragonal structure, since a band by way of the relaxed tetragonal minimum was higher.", "anions'_mean_travel_against_the_cations_A": 0.536, "effective_charge_of_an_anion_over_that_travel_e": -1.98, "images": {"charge_switched_uC_per_cm2": [0.0, 6.2, 12.8, 21.2, 28.0, 41.0, 50.9, 59.9, 71.0, 77.5, 84.4, 91.0, 97.6], "energy_meV_per_formula_unit": [0.0, 2.6, 7.9, 11.8, 13.1, 7.0, 0.6, 6.3, 11.8, 9.7, 2.0, -7.1, -11.4], "largest_force_left_eV_per_A": 0.04}}, "top": {"r²SCAN+rVV10": {"a_b_c_A": [5.345, 5.129, 5.131], "volume_per_cation_site_A3": 35.17, "by_element": {"La": {"coordination": 7.3, "bond_A": 2.403, "bader_charge_e": 2.15}, "Hf": {"coordination": 6.2, "bond_A": 2.12, "bader_charge_e": 2.73}, "Zr": {"coordination": 6.3, "bond_A": 2.143, "bader_charge_e": 2.69}, "Nb": {"coordination": 4.8, "bond_A": 1.956, "bader_charge_e": 2.85}, "O": {"coordination": 2.9, "bond_A": 2.117, "bader_charge_e": -1.33}}, "mean_anion_shifts_from_fluorite_A": {"tetragonal_along_a": 0.327, "polar_along_c": 0.112, "antipolar_along_c": 0.111}}, "gap_eV": {"r²SCAN+rVV10": 3.61, "HSE06": 4.71}}}, "with the layers changing roles": {"motion": "The spacer layers turn polar as the polar ones turn into spacers. Halfway is the Pbcn structure, or the tetragonal one where the antipolar shift vanishes.", "barrier_meV_per_formula_unit": {"r²SCAN+rVV10": 14.1, "PBEsol": 15.1, "LDA": 18.8, "HSE06": 7.4}, "HSE06_along_the_band": {"about": "The r²SCAN+rVV10 top is image 9, where the start is 0. HSE06 was run on each inner image whose r²SCAN+rVV10 energy over the start is positive and exceeds 80% of HSE06's at that top, and its highest counts as its top. Its own path wasn't relaxed.", "energy_by_image_meV_per_formula_unit": {"3": 0.6, "4": 2.8, "5": 4.5, "6": 3.1, "8": 3.4, "9": 7.4, "10": 3.5}}, "polarisation_uC_per_cm2": {"r²SCAN+rVV10": 48.8, "PBEsol": 48.7, "LDA": 52.8}, "steepest_slope_as_a_field_there_and_back_MV_per_cm": {"r²SCAN+rVV10": [4.1, 7.3], "PBEsol": [4.3, 7.4], "LDA": [6.8, 10.4]}, "reversed_state's_energy_meV_per_formula_unit": {"r²SCAN+rVV10": -15.8, "PBEsol": -14.2, "LDA": -12.8}, "antipolar_shift_near_halfway_A": {"r²SCAN+rVV10": 0.04, "PBEsol": 0.04, "LDA": 0.03}, "r²SCAN+rVV10": {"anions'_mean_travel_against_the_cations_A": 0.539, "effective_charge_of_an_anion_over_that_travel_e": -1.97, "images": {"charge_switched_uC_per_cm2": [0.0, 5.5, 10.6, 16.6, 22.8, 28.6, 37.8, 47.4, 59.4, 68.8, 74.1, 81.2, 87.4, 92.8, 97.7], "energy_meV_per_formula_unit": [0.0, 2.1, 5.8, 9.4, 12.0, 13.0, 9.2, 2.5, 7.8, 14.0, 11.9, 4.7, -4.5, -12.5, -15.8], "largest_force_left_eV_per_A": 0.07}}, "top": {"r²SCAN+rVV10": {"a_b_c_A": [5.324, 5.137, 5.131], "volume_per_cation_site_A3": 35.09, "by_element": {"La": {"coordination": 7.3, "bond_A": 2.4, "bader_charge_e": 2.16}, "Hf": {"coordination": 6.2, "bond_A": 2.126, "bader_charge_e": 2.73}, "Zr": {"coordination": 6.1, "bond_A": 2.134, "bader_charge_e": 2.69}, "Nb": {"coordination": 5.1, "bond_A": 1.965, "bader_charge_e": 2.85}, "O": {"coordination": 2.9, "bond_A": 2.117, "bader_charge_e": -1.33}}, "mean_anion_shifts_from_fluorite_A": {"tetragonal_along_a": 0.319, "polar_along_c": -0.099, "antipolar_along_c": 0.106}}, "gap_eV": {"r²SCAN+rVV10": 3.57, "HSE06": 4.68}}}, "across the cation planes": {"motion": "The threefold oxygens go on through a plane of cations, by the Pbcm structure. That moves charge the opposite way to the other two routes.", "barrier_meV_per_formula_unit": {"r²SCAN+rVV10": 108.9, "PBEsol": 111.8, "LDA": 111.2, "HSE06": 134.3}, "polarisation_uC_per_cm2": {"r²SCAN+rVV10": 68.7, "PBEsol": 69.6, "LDA": 67.8}, "steepest_slope_as_a_field_there_and_back_MV_per_cm": {"r²SCAN+rVV10": [12.5, 12.4], "PBEsol": [13.1, 13.2], "LDA": [14.0, 14.1]}, "reversed_state's_energy_meV_per_formula_unit": {"r²SCAN+rVV10": 4.0, "PBEsol": 3.7, "LDA": 4.5}, "r²SCAN+rVV10": {"anions'_mean_travel_against_the_cations_A": 0.74, "effective_charge_of_an_anion_over_that_travel_e": -2.01, "images": {"charge_switched_uC_per_cm2": [0.0, 7.8, 18.1, 31.1, 46.7, 64.5, 84.5, 101.8, 116.7, 128.7, 137.3], "energy_meV_per_formula_unit": [0.0, 5.2, 25.7, 60.4, 95.1, 108.6, 98.9, 72.7, 35.0, 9.9, 4.0], "largest_force_left_eV_per_A": 0.05}}, "top": {"r²SCAN+rVV10": {"a_b_c_A": [5.305, 5.025, 5.132], "volume_per_cation_site_A3": 34.21, "by_element": {"La": {"coordination": 7.1, "bond_A": 2.403, "bader_charge_e": 2.14}, "Hf": {"coordination": 6.3, "bond_A": 2.128, "bader_charge_e": 2.71}, "Zr": {"coordination": 6.1, "bond_A": 2.134, "bader_charge_e": 2.67}, "Nb": {"coordination": 5.6, "bond_A": 2.002, "bader_charge_e": 2.84}, "O": {"coordination": 3.0, "bond_A": 2.113, "bader_charge_e": -1.32}}, "mean_anion_shifts_from_fluorite_A": {"tetragonal_along_a": 0.362, "polar_along_c": 0.618, "antipolar_along_c": 0.621}}, "gap_eV": {"r²SCAN+rVV10": 3.34, "HSE06": 4.42}}}}, "easiest_uniform_route": {"r²SCAN+rVV10": "by the tetragonal structure or with the layers changing roles (within 2 meV)", "PBEsol": "by the tetragonal structure", "HSE06": "with the layers changing roles or by the tetragonal structure (within 2 meV)"}, "lowest_free_path_found": {"search": "PET-MAD relaxed 14 paths, towards 3 reversed states. The one that was kept, by its r²SCAN+rVV10 top, began as the route by the tetragonal structure, taken as a moving front. It has 3 high summits in PET-MAD, of which r²SCAN+rVV10 refined 1.", "barrier_meV_per_formula_unit": null}, "changes": {"from": "Hf0.5Zr0.5O2, stress-free", "the barrier to uniform reversal by the tetragonal structure, in meV per formula unit": {"r²SCAN+rVV10": -49.1, "PBEsol": -46.3, "HSE06": -50.8, "methods_agree_on_the_sign": "yes among these, but the polar phase isn't kept in r²SCAN"}, "the barrier to uniform reversal with the layers changing roles, in meV per formula unit": "Not compared, as the two cases' bands pass by different structures halfway.", "the barrier to uniform reversal across the cation planes, in meV per formula unit": {"r²SCAN+rVV10": -39.3, "PBEsol": -40.6, "LDA": -37.1, "HSE06": -47.2, "methods_agree_on_the_sign": "yes among these, but the polar phase isn't kept in r²SCAN"}, "the polarisation that reverses by the tetragonal structure, in μC/cm²": {"r²SCAN+rVV10": -5.0, "PBEsol": -5.7, "LDA": -6.2, "methods_agree_on_the_sign": "yes among these, but the polar phase isn't kept in r²SCAN"}, "the polarisation that reverses across the cation planes, in μC/cm²": {"r²SCAN+rVV10": 1.4, "PBEsol": 2.6, "LDA": 1.1, "methods_agree_on_the_sign": "yes among these, but the polar phase isn't kept in r²SCAN"}}, "r²SCAN+rVV10_structure_at_the_top_by_the_tetragonal_structure": {"cell_A": [[10.691, 0.0, 0.0], [0.0, 10.258, 0.0], [0.0, 0.0, 10.263]], "fractional_positions": {"La": "0.0007 0.0092 0.0185; 0.4944 0.2475 0.2601; 0.5038 0.4970 0.5212; 0.7543 0.7585 0.0096", "Hf": "0.0150 0.9965 0.5083; 0.9945 0.2454 0.7581; 0.0078 0.4943 0.5054; 0.0038 0.7494 0.2626; 0.2627 0.2362 0.5118; 0.2606 0.7488 0.5092; 0.4823 0.2514 0.7650; 0.5104 0.5121 0.0038; 0.4986 0.7472 0.2552; 0.7638 0.9970 0.7592; 0.7532 0.2623 0.0097; 0.7631 0.2234 0.5093", "Zr": "0.0028 0.2491 0.2699; 0.0041 0.5048 0.0105; 0.9887 0.7416 0.7516; 0.2478 0.0037 0.2552; 0.2391 0.0037 0.7630; 0.2559 0.2463 0.0035; 0.2352 0.5114 0.7656; 0.2582 0.7508 0.0216; 0.5155 0.0208 0.0021; 0.5101 0.9940 0.5137; 0.7403 0.0068 0.2611; 0.7620 0.7370 0.5008", "Nb": "0.2346 0.4956 0.2673; 0.4770 0.7589 0.7683; 0.7346 0.5006 0.2605; 0.7581 0.4918 0.7507", "O": "0.1490 0.1434 0.1451; 0.1119 0.1279 0.3884; 0.1473 0.1271 0.6341; 0.1189 0.1514 0.8788; 0.0760 0.3976 0.1657; 0.1536 0.3807 0.3985; 0.0857 0.3873 0.6556; 0.1655 0.4007 0.9155; 0.1635 0.6198 0.1432; 0.0994 0.6219 0.3841; 0.1486 0.6339 0.6321; 0.0969 0.6393 0.8885; 0.1146 0.8721 0.1654; 0.1687 0.8877 0.4140; 0.0832 0.8909 0.6642; 0.1729 0.8900 0.9097; 0.3822 0.1068 0.1270; 0.3563 0.0936 0.3991; 0.4043 0.1254 0.6334; 0.3601 0.1186 0.8824; 0.3163 0.3753 0.1594; 0.3822 0.3535 0.4133; 0.3337 0.3644 0.6689; 0.4158 0.3627 0.9194; 0.4100 0.6197 0.1336; 0.3368 0.6118 0.3776; 0.3900 0.6385 0.6538; 0.3451 0.6204 0.8937; 0.3497 0.8573 0.1621; 0.4243 0.8410 0.4136; 0.3348 0.8750 0.6485; 0.4099 0.8667 0.9005; 0.6508 0.1211 0.1225; 0.6200 0.1227 0.3958; 0.6575 0.1004 0.6323; 0.6017 0.1712 0.8955; 0.6005 0.3858 0.1305; 0.6732 0.3763 0.3885; 0.6059 0.3632 0.6724; 0.6791 0.4242 0.9059; 0.6462 0.6171 0.1436; 0.6143 0.6364 0.3791; 0.6736 0.6074 0.6385; 0.5825 0.6520 0.8750; 0.5948 0.8847 0.1532; 0.6713 0.8853 0.4083; 0.5764 0.8520 0.6512; 0.6474 0.9206 0.8904; 0.8814 0.1610 0.1445; 0.8648 0.0954 0.3924; 0.9044 0.1158 0.6327; 0.8470 0.1329 0.8768; 0.8344 0.4029 0.1463; 0.9143 0.3407 0.4196; 0.8395 0.3556 0.6569; 0.9186 0.3577 0.9066; 0.9162 0.6380 0.1325; 0.8506 0.5901 0.3808; 0.9052 0.6062 0.6297; 0.8563 0.6025 0.8697; 0.8626 0.8847 0.1769; 0.9283 0.8337 0.4244; 0.8301 0.8505 0.6483; 0.9011 0.8700 0.8755"}}, "notes_on_the_results": {"doubts": ["In r²SCAN, the polar phase distorted past our own limits for counting it as that phase, or changed its variant. It ended 0.37 Å rms from the pure polar phase, with 2 atoms over 0.7 Å from its sites, and 50% of the way to the tetragonal phase.", "The structure found as the free path's top lies no higher than an end of its path in r²SCAN+rVV10 (-1.4 meV per formula unit), PBEsol (0.0 meV per formula unit) and HSE06 (-17.0 meV per formula unit), so no barrier is given.", "The free path's top lies at -0.15 eV a cell in PET-MAD and -0.05 in r²SCAN+rVV10, where an atom has moved 0.58 Å from the path. So the search is a poor guide here, and it wasn't tested that this saddle still joins the two states."]}, "run_times": ["tighter r²SCAN+rVV10 relaxations of the phases in our DFT code, 12 runs (96 atoms): 71 to 240 s each on 8 vCPUs (AMD EPYC, Intel Xeon).", "one route's r²SCAN+rVV10 relaxations and elastic bands in our DFT code, with starts and steps from PET-MAD, 4 runs (96 atoms): 684 to 1,599 s each on 8 vCPUs (AMD EPYC, Intel Xeon).", "a search for paths with PET-MAD, and its r²SCAN+rVV10 saddles in our DFT code, 2 runs (96 atoms): 1,849 to 2,328 s each on 16 vCPUs (AMD EPYC, Intel Xeon).", "r²SCAN+rVV10 single points in our DFT code, with a search for lower electronic states and Bader charges (96 atoms): 1,610 s on 16 vCPUs (Intel Xeon).", "the phases, bands and saddle relaxed again in r²SCAN, in our DFT code, with steps from PET-MAD (96 atoms): 855 s on 8 vCPUs (Intel Xeon).", "tighter r²SCAN relaxations of the phases in our DFT code (96 atoms): 632 s on 8 vCPUs (Intel Xeon).", "r²SCAN single points in our DFT code, with a search for lower electronic states (96 atoms): 174 s on 16 vCPUs (Intel Xeon).", "the phases, bands and saddle relaxed again in PBEsol, in our DFT code, with steps from PET-MAD (96 atoms): 1,867 s on 8 vCPUs (Intel Xeon).", "tighter PBEsol relaxations of the phases in our DFT code (96 atoms): 164 s on 8 vCPUs (Intel Xeon).", "PBEsol single points in our DFT code, with a search for lower electronic states (96 atoms): 295 s on 16 vCPUs (Intel Xeon).", "the phases, bands and saddle relaxed again in LDA, in our DFT code, with steps from PET-MAD (96 atoms): 1,884 s on 8 vCPUs (Intel Xeon).", "tighter LDA relaxations of the phases in our DFT code (96 atoms): 463 s on 8 vCPUs (Intel Xeon).", "LDA single points in our DFT code, with a search for lower electronic states (96 atoms): 263 s on 16 vCPUs (Intel Xeon).", "HSE06 single points in our DFT code, with a search for lower electronic states (96 atoms): 4,843 s on 16 vCPUs (Intel Xeon).", "r²SCAN+rVV10 single points in our DFT code, with a search for lower electronic states and Berry phases (96 atoms): 3,325 s on 16 vCPUs (Intel Xeon).", "PBEsol single points in our DFT code, with a search for lower electronic states and Berry phases (96 atoms): 308 s on 16 vCPUs (AMD EPYC).", "LDA single points in our DFT code, with a search for lower electronic states and Berry phases (96 atoms): 319 s on 16 vCPUs (Intel Xeon).", "r²SCAN+rVV10 single points in our DFT code, with a search for lower electronic states (96 atoms): 109 s on 16 vCPUs (AMD EPYC).", "HSE06 single points in our DFT code, with a search for lower electronic states, 2 runs (96 atoms): 78 s each on one H100."]}